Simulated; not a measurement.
{"formula": "BiCuGe2O6", "space_group": "C2/c", "property": "Bader charges", "method": {"name": "r²SCAN, with Bader's analysis of the density", "program": "our DFT code", "known_error": "In our tests on over 100 crystals, our DFT code's and VASP's mean charges of an element differed by 0.01 e in the median, and by about 0.3 e at most, in perchlorates, where our DFT code's match a calculation with all the electrons."}, "notes": ["Sites are numbered by element in the order of the structure's list, and are given only where an element's atoms differ by 0.05 e or more.", "A Bader charge is not an oxidation state: in a salt it's usually smaller, and in an alloy it also counts how the atoms share the space.", "Our own script averages the atoms' charges, and gives any maximum of the density on a bond between two like atoms of a non-metal or metalloid to those atoms.", "The values leave out spin–orbit coupling.", "The remaining notes are on the crystal's structure and ground state.", "r²SCAN binds monovalent Cu in oxides too weakly against divalent Cu and the metal, by about 0.1 eV for each Cu atom in our test against measurement. So it makes Cu₂O unstable against CuO and Cu, though the real one is stable.", "r²SCAN puts Cu's and Ag's filled d levels too high, so such a compound's gap is typically 0.8 to 1.5 eV too narrow, and can close.", "With spin–orbit coupling a gap in r²SCAN is usually too narrow, so it needn't be nearer the real one than the gap without."], "values": {"mean_charges_e": {"Bi": 2.04, "Cu": 0.7, "Ge": 2.47, "O": -1.28}, "charges_of_unlike_sites_e": {"O1": -1.25, "O2": -1.29, "O3": -1.3}, "mean_basin_volumes_Å3": {"Bi": 18.3, "Cu": 15.1, "Ge": 8.0, "O": 14.8}}, "structure": {"cell": {"a": 10.411, "b": 10.05, "c": 5.644, "beta": 110.71}, "sites": [["Bi", "4e", 0, 0.1213, 0.25], ["Cu", "4e", 0, 0.7239, 0.25], ["Ge", "8f", 0.1924, 0.4272, 0.2037], ["O", "8f", 0.1263, 0.2724, 0.0824], ["O", "8f", 0.1278, 0.0557, 0.6659], ["O", "8f", 0.1343, 0.4517, 0.4614]], "relaxed_in": "r²SCAN", "starting_structure": "a calculated one from the Alexandria database"}, "ground_state": {"method": "r²SCAN", "program": "our DFT code", "energy_above_hull_meV_per_atom": 105, "magnetic_order": "none"}, "run_times": {"this_property": ["Our DFT code, r²SCAN single point with Bader charges (20 atoms, 144 k-points): 14 s on 16 vCPUs (AMD EPYC)."]}}